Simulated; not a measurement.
{"formula": "Sc2Hf2Zr3", "space_group": "C2/m", "property": "optical response and colour of a metal", "method": {"name": "r²SCAN", "program": "dft", "known_error": "In our tests on 21 metals, its reflectance near 633 nm missed the measured one by 4 percentage points in the median, but by 19 to 28 in copper, TiN and AuAl₂, and in an earlier test by 38 in VN."}, "notes": ["The spectrum is that of independent particles, without local fields or spin–orbit coupling. The free electrons' damping isn't calculated, but taken as 0.1 eV. The transitions between bands are smeared by 0.1 eV, and their lifetimes, which would smooth peaks and dips, are left out.", "A reflectance is a flat surface's at normal incidence, and the colour is that of its mirror reflection in daylight. They and ε are means over polarisations. The film is free-standing and has that mean ε, and the sunlight is AM1.5G. The sphere is far smaller than the wavelength, and a value for a range is a mean over photon energy.", "The lowest plasmon is taken as the first energy at which ε₁ rises through zero with an ε₂ under 2, or under 5 if that zero is sharp. The strongest peak of energy loss can lie far higher."], "structure": {"cell": {"a": 14.949, "b": 3.176, "c": 7.804, "beta": 119.14}, "sites": [["Sc", "4i", 0.0719, 0, 0.4312], ["Hf", "4i", 0.3541, 0, 0.1497], ["Zr", "2a", 0, 0, 0], ["Zr", "4i", 0.2942, 0, 0.7188]], "relaxed_in": "r²SCAN", "starting_structure": "a calculated one from the Alexandria database"}, "values": {"unscreened_plasma_energy_of_free_electrons_eV": 3.17, "least_unscreened_plasma_energy_over_polarisations_eV": 2.55, "polarisation_of_plasmon_and_onset": "in the direction in which the crystal conducts best", "lowest_plasmon_eV": 7.33, "interband_onset_eV": null, "reflectance_percent": {"450 nm": 54, "550 nm": 54, "633 nm": 55, "650 nm": 55}, "permittivity_at_633_nm": {"ε1": 0.24, "ε2": 21}, "interband_ε2": {"0.5 eV": 77, "0.75 eV": 46, "1 eV": 35, "1.25 eV": 28, "1.5 eV": 23, "2 eV": 21, "3 eV": 15, "5 eV": 6.7}, "colour_CIELAB": {"L*": 79, "a*": 0, "b*": 0, "C*": 0}, "sunlight_absorbed_by_an_opaque_piece_percent": 41, "daylight_through_a_10_nm_film_percent": 22, "width_of_hyperbolic_range_eV": 0.0, "absorption_of_a_small_sphere_in_water_um2_per_um3": {"400 to 700 nm": 14, "700 to 1350 nm": 5.5}, "mean_interband_ε2_from_800_to_2500_nm": 38}, "ground_state": {"method": "r²SCAN", "program": "dft", "energy_above_hull_meV_per_atom": 72, "magnetic_order": "none"}, "notes_on_the_results": {"notes": ["The free electrons' plasma energy is 3.17 eV (3.7 along b, 3.2 nearly perpendicular to the bc plane and 2.6 at 3° from c). The plasmon is given for light polarised in the direction in which the crystal conducts best. That polarisation's ε₁ first rises through zero at 1.31 eV, but with an ε₂ of 17 that is too damped to count as a plasmon. The lowest zero that is sharp, or has little loss, is the plasmon at 7.33 eV.", "For light polarised in the direction in which the crystal conducts best, the ε₂ of the transitions between bands is already over 1 at 0.3 eV, the lowest energy that is looked at, so no onset is given. A clear window, in which it stays under 1 just above the plasmon, is looked for only where the plasmon lies under 5 eV.", "At 633 nm, by axis, ε is −4.5 + 18i at 41° from a, 0.34 + 25i at 12° from c and 4.9 + 20i along b. Depending on the polarisation, the reflectance runs from 50 to 57%, a contrast of 7 points.", "The absorption of a small sphere of it in water has no strong, clear peak between 0.5 and 5 eV, but rises to 78 μm² per μm³ by 5 eV. The sphere's plasmon needs ε₁ near −3.5 and a small ε₂.", "From 1.32 eV to 2.32 eV, ε₁ is negative for one polarisation and positive for another, and that is the widest of several such stretches. But to count as hyperbolic it has to be larger in size than ε₂ in both, and no such range is 0.05 eV wide. Within that stretch it comes nearest at 1.56 eV, where ε is −10 + 27i at 56° from a and 5.9 + 17i along b."]}, "run_times": {"this_property": ["r²SCAN single point with independent-particle optics (7 atoms, 432 k-points, 216-point k-mesh for the optics, 138 bands, k·p interpolation between the k-points): 1.9 min on 4 vCPUs (AMD EPYC)."]}}